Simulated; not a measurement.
{"formula": "Zn3Te2Se", "space_group": "Cc", "property": "point defect", "of": {"defect": "Te vacancy", "site": ["Te", "4a", 0.3854, 0.253, 0.6371]}, "method": {"name": "DD-RSH-CAM supercell at one k-point, with the atoms held where r²SCAN+rVV10 left them after a search in PBEsol, and corrected for its size", "program": "VASP 6.6.1, with our DFT code for the band gap and the permittivities, and pydefect 0.10.1 for the correction", "known_error": "Seven anion vacancies' levels were 0.2 eV from measured ones on average."}, "notes": ["The remaining notes are on the crystal's structure and ground state.", "The gap in r²SCAN+rVV10 is typically 20 to 30% too narrow, by our tests.", "With spin–orbit coupling a gap in r²SCAN+rVV10 is usually too narrow, so it needn't be nearer the real one than the gap without."], "caution": "Some of these results are doubtful; see the notes after them.", "structure": {"cell": {"a": 7.269, "b": 12.589, "c": 7.265, "beta": 109.43}, "sites": [["Zn", "4a", 0, 0.0751, 0], ["Zn", "4a", 0.0044, 0.2396, 0.5187], ["Zn", "4a", 0.0268, 0.4165, 0.0199], ["Te", "4a", 0.3847, 0.0846, 0.1374], ["Te", "4a", 0.3854, 0.253, 0.6371], ["Se", "4a", 0.3853, 0.42, 0.1382]], "relaxed_in": "r²SCAN+rVV10", "starting_structure": "a calculated one from the Alexandria database"}, "values": {"host_band_gap_eV": 2.72, "stable_charges": [2, 0], "further_charges_may_be_stable": true, "transition_levels": [{"charges": "+2/0", "above_valence_band_eV": 1.14, "below_conduction_band_eV": 1.58}]}, "ground_state": {"method": "r²SCAN+rVV10", "program": "our DFT code", "energy_above_hull_meV_per_atom": 13, "magnetic_order": "none"}, "notes_on_the_results": {"notes": ["Charges from +2 to 0 were calculated, in a supercell of 48 atoms whose images lie 11.1 Å apart. There, at one mean-value k-point, away from Γ, VASP relaxed eight defect structures with PBEsol, and then, with r²SCAN+rVV10, the best at each charge that the defect held. A relaxation stops, often at its first step in the second functional, once it is predicted to gain under 4 meV more in the first or 8 meV in the second, and that gain is counted. One that runs out of steps may have up to 50 meV left. The size correction (after Kumagai and Oba) uses a static permittivity of 10.1 to 10.2 by axis. Of two sites it is on the one that is lowest at a charge of +2, by 0.01 eV in PBEsol. Its other charges were started only there, and on another site its levels may differ.", "VASP then ran DD-RSH-CAM on three of the defect's structures and on the perfect cell, with the atoms held. Those are the states that were stable in r²SCAN or might become so, and the hybrid hasn't tested any other charge. The valence-band top is the perfect cell's highest level, moved by r²SCAN's step from its k-point to the true top, and the gap of 2.7 eV is DD-RSH-CAM's by our DFT code. These values leave out spin–orbit coupling, which narrows the ground state's gap by 0.21 eV. DD-RSH-CAM's share of exact exchange falls from 100% at short range to 14% at long range, which is the inverse of the crystal's electronic permittivity, and is half way between at 0.4 Å.", "As the Fermi level rises through the gap, the defect's charge seems to go from +2 to 0. (+2/0) lies 1.14 eV above the valence-band top and 1.58 eV below the conduction-band bottom. It takes more than one electron at once (negative U), and there the charge +1 lies 0.43 eV higher. No negative state was found to be stable in the gap.", "Counting from the valence-band top, the study from r²SCAN+rVV10's energies, in HSE06's gap of 2.2 eV, has (+2/0) at 0.89 eV. That puts (+2/0) 1.34 eV below HSE06's conduction-band bottom.", "At a charge of +2, its 4 nearest Zn (at first 2.62 Å away) move about 0.55 Å outwards. At a charge of 0, its 4 nearest Zn (at first 2.62 Å away) move by up to 0.5 Å outwards and 0.8 Å inwards.", "No run was made at a negative charge, since the search stops where PBEsol shows no level of the defect's own for more electrons, so such a state isn't ruled out.", "The study in r²SCAN has these doubts, which the hybrid hasn't tested. With the Fermi level at the conduction-band bottom, Se on Te's site and a distant vacancy of Se together cost 1.3 eV less, so there this vacancy may turn into such a pair. A separate search, for the crystal's doping limits, found this defect lower, with a formation energy at the valence-band top of 4.18 eV at a charge of −1, 5.44 eV at −2 and 8.11 eV at −3, though perhaps on another site. So a stable charge or a level may be missing or wrong here."]}, "run_times": {"this_property": ["Our DFT code, r²SCAN DFPT permittivity and Born charges with their ground state (12 atoms, 60 k-points, 5×5×5 k-mesh for the density and further k-points of its own for the field's response): 9.6 min on 4 vCPUs (Intel Xeon).", "Our DFT code, RPA@r²SCAN dielectric matrix at one q-point with its ground state (12 atoms, 3 k-points, 1,308 empty bands, 150 eV screening cutoff): 34 s on 16 vCPUs (AMD EPYC).", "Our DFT code, DD-RSH-CAM single point (12 atoms, 36 k-points): 96 s on 16 vCPUs (AMD EPYC).", "Our DFT code, DD-RSH-CAM's screened stand-in single point with band energies (12 atoms, 36 k-points, bands at 2 k-points): 3.1 min on 16 vCPUs (AMD EPYC).", "Our DFT code, r²SCAN single point, 2 runs (12 atoms): 22 s (5×5×5 k-mesh) and 29 s (36 k-points) on 4 vCPUs.", "Our DFT code, r²SCAN single point with band energies, 2 runs (12 atoms, 36 k-points): 11 s (bands at 83 k-points) and 11 s (bands at 19 k-points) on 16 vCPUs (AMD EPYC).", "Our DFT code, r²SCAN single point with band energies (12 atoms, 4×4×4 k-mesh, bands at 4 k-points): 25 s on 4 vCPUs (AMD EPYC).", "Our DFT code, HSE06 single point with band energies (12 atoms, 36 k-points, bands at 2 k-points): 2.5 min on 16 vCPUs (AMD EPYC).", "Our DFT code, r²SCAN DFPT Γ-point phonons, permittivity and Born charges with their ground state (12 atoms, 60 k-points, 5×5×5 k-mesh for the density and further k-points of its own for the field's response): 3.7 min on 16 vCPUs (AMD EPYC).", "pydefect, finite-size charge corrections, 9 runs: 2 to 3 s each on 4 vCPUs (AMD EPYC), summing to 19 s.", "Its runs, timed or not, include those on the perfect crystal, and the semilocal search for the defect's structures."]}}